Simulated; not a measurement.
{"material": "Nb(110) on Ga₂O₃(100) (β-gallia structure)", "family": "metal films on ceramics with which they would react", "design": {"metal": "Nb(110)", "substrate": "Ga2O3(100)"}, "interface": "Nb(110) on Ga₂O₃(100) (β-gallia structure)", "metal_structure": "bcc", "model": "A clean film on a clean face, at 0 K. It is strained to a common cell with at least six of its atoms to a layer, and never to a smaller one or a multiple of that, even where the two lattices match, so it usually meets the face at many different sites. The work of adhesion is the work to part them, or twice the metal's surface energy if that is less. The contact angle follows from it by the Young–Dupré equation.", "method": "r²SCAN+rVV10 with PAW at 450 eV, in the DFT code. The learned potential PET-MAD searched for the face's reconstruction and the film's placing, and DFT relaxed the lowest that it found, with the ceramic's lower half held and the film's outer layers rigid. There is no dipole correction. Each material's crystal and surface energy, and an insulator's band edges, were calculated once beforehand, and aren't among this design's timed runs.", "check_against_measurements": {"summary": "This method failed its check. On 45 pairs that would react, changes in the work of adhesion were 1.3 J/m² from those of liquid drops, mostly read at second hand, where 0.45 was allowed and predicting none gives 0.94. Under half of the large changes had the right sign. The drops' works were divided by 0.78, for temperature. A real drop lies on the products of its reaction, while this film lies on the unreacted crystal. The angle was not scored, and the height and any barrier are unchecked.", "properties": {}}, "warnings": ["A barrier below about 1 eV may be no barrier at all, since r²SCAN's Fermi level stops near its own conduction edge, which lies up to 0.8 eV below HSE06's."], "work_of_adhesion_J_per_m2": 1.95, "work_to_part_J_per_m2": 1.95, "work_to_part_before_sides_relax_J_per_m2": 5.96, "work_to_part_by_PET_MAD_J_per_m2": 1.52, "given_back_as_sides_relax_J_per_m2": {"film": 0.16, "ceramic": 3.85}, "contact_angle_degrees": 102, "metal_surface_energy_J_per_m2": 2.48, "ceramic_surface_energy_mean_of_both_faces_J_per_m2": 0.88, "first_layer_above_highest_ceramic_atom_angstrom": 1.18, "first_layer_to_nearest_ceramic_atom": {"Nb–O": {"least_angstrom": 2.05, "mean_angstrom": 2.2, "film_atoms": 9, "film_atoms_near_the_least": 9, "near_means_within_angstrom": 0.35}, "Nb–Ga": {"least_angstrom": 2.64, "mean_angstrom": 2.87, "film_atoms": 9, "film_atoms_near_the_least": 7, "near_means_within_angstrom": 0.35}}, "in_the_top_angstrom_of_a_cell_of_the_bare_face": "2 O and 2 Ga", "area_angstrom2": 70.3, "film_principal_strains": [0.0467, -0.0285], "angle_as_laid_between_film_shortest_in_plane_bond_and_face_shortest_repeat_degrees": 43.7, "k_mesh": [3, 3, 1], "electron_barrier_with_HSE06_edges_eV": 0.25, "ceramic_HSE06_gap_on_its_mesh_eV": 4.26, "barrier_range_over_the_middle_atoms_eV": 0.71, "barrier_definition": "The bulk's HSE06 conduction edge, lined up on the electrostatic potential at the slab's middle atoms, less the slab's r²SCAN+rVV10 Fermi level. The range is the span of those atoms' line-ups. That span is between single sites of a thin, relaxed slab, and isn't the mean's error. In 173 test designs the innermost atoms alone moved the mean by at most about 0.25 eV.", "bulk_HSE06_and_r2SCAN_edges_seconds_on_16_CPUs": 66, "crystals": ["Ga₂O₃ is indexed in C2/m, with a = 12.210 Å, b = 3.032 Å, c = 5.794 Å, β = 103.8°, as DFT relaxed it."], "structure_relaxed_by_PET_MAD": {"cell_angstrom": [[6.065, 5.794, 0.0], [-6.065, 5.794, 0.0], [0.0, 0.0, 30.248]], "elements": ["O", "O", "O", "O", "O", "O", "O", "O", "Ga", "Ga", "Ga", "Ga", "Ga", "Ga", "Ga", "Ga", "O", "O", "O", "O", "O", "O", "O", "O", "Ga", "Ga", "Ga", "Ga", "Ga", "Ga", "Ga", "Ga", "O", "O", "O", "O", "O", "O", "O", "O", "O", "O", "O", "O", "O", "O", "O", "O", "Ga", "Ga", "Ga", "Ga", "Ga", "Ga", "Ga", "Ga", "O", "O", "O", "O", "O", "O", "O", "O", "Ga", "Ga", "Ga", "Ga", "Ga", "Ga", "Ga", "Ga", "O", "O", "O", "O", "O", "O", "O", "O", "Nb", "Nb", "Nb", "Nb", "Nb", "Nb", "Nb", "Nb", "Nb", "Nb", "Nb", "Nb", "Nb", "Nb", "Nb", "Nb", "Nb", "Nb", "Nb", "Nb", "Nb", "Nb", "Nb", "Nb", "Nb", "Nb", "Nb", "Nb", "Nb", "Nb", "Nb", "Nb", "Nb", "Nb", "Nb", "Nb"], "positions_angstrom": [[3.031, 5.622, 5.5], [-0.001, 5.622, 5.5], [-0.001, 11.416, 5.5], [-3.034, 5.622, 5.5], [3.034, 3.113, 5.521], [0.002, 3.113, 5.521], [0.002, 8.907, 5.521], [-3.031, 3.113, 5.521], [4.548, 4.37, 5.765], [1.515, 4.37, 5.765], [-4.549, 4.37, 5.765], [-1.517, 4.37, 5.765], [-3.031, 7.26, 6.404], [0.001, 1.465, 6.404], [0.001, 7.26, 6.404], [3.033, 7.26, 6.404], [-1.515, 7.25, 7.475], [1.517, 1.456, 7.475], [1.517, 7.25, 7.475], [-1.515, 1.456, 7.475], [4.549, 4.403, 7.658], [1.517, 4.403, 7.658], [-4.548, 4.403, 7.658], [-1.515, 4.403, 7.658], [3.033, 4.366, 8.669], [0.001, 4.366, 8.669], [0.001, 10.16, 8.669], [-3.032, 4.366, 8.669], [-1.516, 7.35, 9.451], [1.516, 1.556, 9.451], [1.516, 7.35, 9.451], [-1.516, 1.556, 9.451], [-3.032, 8.558, 9.529], [0.0, 2.764, 9.529], [-0.0, 8.558, 9.529], [3.032, 8.558, 9.529], [-3.032, 5.952, 9.618], [-0.0, 0.158, 9.618], [-0.0, 5.952, 9.618], [3.032, 5.952, 9.618], [-1.523, 7.126, 11.482], [-4.527, 7.118, 11.483], [1.502, 7.139, 11.498], [4.548, 7.122, 11.463], [4.557, 4.518, 11.558], [1.508, 4.549, 11.559], [-4.525, 4.531, 11.647], [-1.544, 4.546, 11.603], [3.036, 5.742, 11.579], [-0.016, 5.754, 11.603], [0.005, 11.524, 11.606], [-3.034, 5.766, 11.656], [-1.512, 8.712, 12.423], [1.535, 2.931, 12.381], [1.524, 8.712, 12.487], [-1.516, 2.916, 12.396], [-3.033, 8.737, 13.487], [0.014, 2.91, 13.436], [-0.028, 8.599, 13.537], [3.078, 8.571, 13.533], [-2.999, 5.976, 13.706], [-0.006, 0.094, 13.546], [-0.053, 5.83, 13.586], [3.027, 5.861, 13.529], [-1.505, 5.648, 14.702], [-4.578, 6.133, 14.728], [1.494, 5.797, 14.513], [4.542, 5.974, 14.538], [3.075, 3.051, 15.421], [0.184, 2.791, 15.344], [0.011, 9.065, 15.37], [-3.141, 2.94, 15.416], [-1.562, 10.171, 15.471], [1.518, 4.248, 15.549], [1.581, 10.047, 15.221], [-1.386, 3.946, 15.562], [-1.089, 6.546, 16.302], [2.131, 0.325, 16.693], [1.755, 7.089, 15.801], [-1.684, 1.172, 16.154], [0.557, 7.662, 17.582], [-0.684, 5.194, 17.838], [4.174, 8.559, 17.765], [-1.252, 9.878, 17.7], [-2.654, 7.306, 17.727], [1.977, 10.187, 17.716], [2.869, 6.092, 17.584], [-4.577, 9.316, 17.78], [0.227, 12.518, 17.452], [2.428, 8.155, 20.03], [1.089, 5.63, 20.048], [-0.262, 3.024, 20.059], [0.407, 10.121, 20.01], [-0.951, 7.538, 20.088], [-2.329, 4.974, 20.056], [-1.584, 12.067, 19.989], [-2.945, 9.515, 20.051], [-4.33, 6.91, 20.07], [0.741, 7.874, 22.417], [-0.606, 5.299, 22.417], [4.111, 8.518, 22.417], [-1.28, 9.806, 22.417], [-2.628, 7.23, 22.417], [2.089, 10.45, 22.417], [2.763, 5.943, 22.417], [-4.649, 9.162, 22.417], [0.068, 12.381, 22.417], [2.426, 8.196, 24.748], [1.078, 5.621, 24.748], [-0.269, 3.046, 24.748], [0.404, 10.128, 24.748], [-0.943, 7.552, 24.748], [-2.291, 4.977, 24.748], [-1.617, 12.059, 24.748], [-2.965, 9.484, 24.748], [-4.312, 6.909, 24.748]]}, "structure_relaxed_by_DFT": {"cell_angstrom": [[6.065, 5.794, 0.0], [-6.065, 5.794, 0.0], [0.0, 0.0, 30.248]], "elements": ["O", "O", "O", "O", "O", "O", "O", "O", "Ga", "Ga", "Ga", "Ga", "Ga", "Ga", "Ga", "Ga", "O", "O", "O", "O", "O", "O", "O", "O", "Ga", "Ga", "Ga", "Ga", "Ga", "Ga", "Ga", "Ga", "O", "O", "O", "O", "O", "O", "O", "O", "O", "O", "O", "O", "O", "O", "O", "O", "Ga", "Ga", "Ga", "Ga", "Ga", "Ga", "Ga", "Ga", "O", "O", "O", "O", "O", "O", "O", "O", "Ga", "Ga", "Ga", "Ga", "Ga", "Ga", "Ga", "Ga", "O", "O", "O", "O", "O", "O", "O", "O", "Nb", "Nb", "Nb", "Nb", "Nb", "Nb", "Nb", "Nb", "Nb", "Nb", "Nb", "Nb", "Nb", "Nb", "Nb", "Nb", "Nb", "Nb", "Nb", "Nb", "Nb", "Nb", "Nb", "Nb", "Nb", "Nb", "Nb", "Nb", "Nb", "Nb", "Nb", "Nb", "Nb", "Nb", "Nb", "Nb"], "positions_angstrom": [[3.031, 5.622, 5.5], [-0.001, 5.622, 5.5], [-0.001, 11.416, 5.5], [-3.034, 5.622, 5.5], [3.034, 3.113, 5.521], [0.002, 3.113, 5.521], [0.002, 8.907, 5.521], [-3.031, 3.113, 5.521], [4.548, 4.37, 5.765], [1.515, 4.37, 5.765], [-4.549, 4.37, 5.765], [-1.517, 4.37, 5.765], [-3.031, 7.26, 6.404], [0.001, 1.465, 6.404], [0.001, 7.26, 6.404], [3.033, 7.26, 6.404], [-1.515, 7.25, 7.475], [1.517, 1.456, 7.475], [1.517, 7.25, 7.475], [-1.515, 1.456, 7.475], [4.549, 4.403, 7.658], [1.517, 4.403, 7.658], [-4.548, 4.403, 7.658], [-1.515, 4.403, 7.658], [3.033, 4.366, 8.669], [0.001, 4.366, 8.669], [0.001, 10.16, 8.669], [-3.032, 4.366, 8.669], [-1.516, 7.35, 9.451], [1.516, 1.556, 9.451], [1.516, 7.35, 9.451], [-1.516, 1.556, 9.451], [-3.032, 8.558, 9.529], [0.0, 2.764, 9.529], [0.0, 8.558, 9.529], [3.032, 8.558, 9.529], [-3.032, 5.952, 9.618], [0.0, 0.158, 9.618], [0.0, 5.952, 9.618], [3.032, 5.952, 9.618], [-1.528, 7.112, 11.43], [-4.53, 7.113, 11.449], [1.511, 7.171, 11.504], [4.548, 7.124, 11.422], [4.553, 4.514, 11.529], [1.512, 4.542, 11.477], [-4.528, 4.514, 11.666], [-1.532, 4.528, 11.569], [3.024, 5.757, 11.583], [0.003, 5.764, 11.607], [0.002, 11.508, 11.607], [-3.024, 5.742, 11.654], [-1.538, 8.697, 12.39], [1.525, 2.941, 12.341], [1.53, 8.744, 12.645], [-1.5, 2.902, 12.397], [-3.059, 8.729, 13.438], [0.035, 2.95, 13.414], [-0.116, 8.44, 13.508], [3.166, 8.467, 13.572], [-2.93, 5.993, 13.642], [-0.069, 0.209, 13.509], [-0.009, 5.753, 13.548], [3.005, 5.801, 13.498], [-1.46, 5.612, 14.654], [-4.557, 6.064, 14.616], [1.506, 5.735, 14.522], [4.496, 5.958, 14.529], [3.087, 2.951, 15.369], [0.236, 2.719, 15.311], [0.018, 9.062, 15.331], [-3.267, 3.055, 15.461], [-1.591, 10.105, 15.385], [1.588, 4.222, 15.604], [1.492, 9.961, 14.61], [-1.217, 3.998, 15.653], [-1.024, 6.55, 16.224], [2.112, 0.157, 16.46], [1.801, 6.979, 15.823], [-1.62, 1.021, 16.193], [0.605, 7.671, 17.536], [-0.646, 5.103, 17.673], [4.2, 8.464, 17.67], [-1.23, 9.796, 17.667], [-2.64, 7.156, 17.614], [2.104, 10.216, 17.831], [2.855, 5.976, 17.556], [-4.582, 9.134, 17.739], [0.264, 12.386, 17.487], [2.417, 8.071, 19.951], [1.095, 5.538, 19.948], [-0.238, 2.956, 19.975], [0.39, 10.043, 19.953], [-0.952, 7.461, 19.953], [-2.274, 4.884, 20.008], [-1.564, 11.984, 19.91], [-2.926, 9.427, 19.934], [-4.292, 6.829, 19.978], [0.752, 7.794, 22.289], [-0.596, 5.219, 22.289], [4.121, 8.438, 22.289], [-1.269, 9.725, 22.289], [-2.617, 7.15, 22.289], [2.1, 10.369, 22.289], [2.774, 5.862, 22.289], [-4.639, 9.082, 22.289], [0.078, 12.3, 22.289], [2.437, 8.116, 24.619], [1.089, 5.541, 24.619], [-0.259, 2.965, 24.619], [0.415, 10.047, 24.619], [-0.932, 7.472, 24.619], [-2.28, 4.897, 24.619], [-1.606, 11.979, 24.619], [-2.954, 9.403, 24.619], [-4.302, 6.828, 24.619]]}, "notes_on_the_results": {"warnings": ["The ceramic's top, from which the height is taken, is at its highest O, and 0.93 Å above the bare face's. Of the atoms in its outer 1 Å, 5 of 8 O have risen by 0.14 to 0.93 Å, 2 of 8 Ga have risen by 0.10 to 0.19 Å, 2 of 8 O have sunk by 0.13 to 0.90 Å and 2 of 8 Ga have sunk by 0.12 to 0.13 Å. The rest have kept their heights within 0.1 Å.", "The ceramic itself would cleave for less than the work of adhesion, at 1.76 J/m².", "By PET-MAD's energies of known phases, these two would react, by 0.46 eV an atom. This is their contact before any new phase has grown."]}, "run_times": ["search of a film's placings with PET-MAD (116 atoms): 136 s on 16 vCPUs (AMD EPYC).", "r²SCAN+rVV10 relaxation of a slab, 6 runs (36 to 116 atoms): 30 to 854 s each on 16 vCPUs (AMD EPYC, Intel Xeon).", "r²SCAN+rVV10 levels of a slab (116 atoms): 80 s on 16 vCPUs (Intel Xeon)."]}